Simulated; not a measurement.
{"formula": "Na2SnGeO4", "space_group": "Pmn2_1", "property": "refractive index and optical absorption", "method": {"name": "r²SCAN by independent particles, moved to HSE06's gap, without excitons, local fields, phonons or spin–orbit coupling", "program": "dft", "known_error": "In our tests on 54 crystals with direct gaps over 1.2 eV, it missed the refractive index measured below the gap by 3% on average, while Abbe numbers were about a quarter too high, and absorption near the edge was often only half the measured."}, "notes": ["The onsets share the error of HSE06's gap. In our tests on 31 oxides and halides of Zn, Cd, Ga, In, Ge, Sn or Sb, HSE06's gap was nearly always narrower than the measured one, by 0.55 eV on average.", "Coordinates of k are in the reciprocal axes of the conventional cell.", "The remaining notes are on the crystal's structure and ground state.", "The gap in r²SCAN is typically 20 to 30% too narrow, by our tests."], "values": {"refractive_index_at_long_wavelengths": 1.9, "electronic_permittivity": 3.62, "refractive_index_at_589_nm": 1.98, "refractive_index_at_589_nm_by_polarisation": {"along a": 2.09, "along b": 1.9, "along c": 1.93}, "birefringence_at_long_wavelengths": 0.149, "birefringence_at_589_nm": 0.185, "abbe_number": 16, "onset_of_direct_absorption_at_1_per_μm_eV": 3.9, "onset_above_band_gap_eV": 0.07, "onset_of_direct_absorption_at_10_per_μm_eV": 4.09, "direct_absorption_at_589_nm_per_μm": 0, "efficiency_of_an_ideal_solar_cell_0.5_μm_thick_by_direct_absorption_percent": 0.1}, "structure": {"cell": {"a": 7.708, "b": 5.934, "c": 5.104}, "sites": [["Na", "4b", 0.237, 0.1806, 0], ["Sn", "2a", 0, 0.7398, 0.0022], ["Ge", "2a", 0, 0.3566, 0.5314], ["O", "2a", 0, 0.4103, 0.878], ["O", "2a", 0, 0.6331, 0.3925], ["O", "4b", 0.193, 0.213, 0.4643]], "relaxed_in": "r²SCAN", "starting_structure": "a calculated one from the Alexandria database"}, "ground_state": {"method": "r²SCAN", "program": "dft", "energy_above_hull_meV_per_atom": 43, "magnetic_order": "none"}, "notes_on_the_results": {"notes": ["Every transition is moved up by 0.60 eV, which makes the least direct gap 3.90 eV, as in HSE06. The band gap in HSE06 is 3.83 eV, and without phonons nothing is absorbed between the two.", "The transition across r²SCAN's least direct gap, at a point near k = (0.42, 0.5, 0), is allowed: its Kane energy 2|p|²/m is 3.22 eV, as a mean over polarisations (4.8 along a, 4.8 along b and 0.00 along c). That is summed over the 2 transitions within about 0.03 eV of the lowest.", "Some polarisation reaches 1 per μm at 3.90 eV, and at 4.07 eV all of them do, a spread of 0.17 eV. By axis, it is first reached at 3.90 eV along a, 3.90 eV along b and 4.07 eV along c.", "Up to 11 eV, the mean ε₂, smoothed by 0.1 eV, has peaks of 4.1 at 4.4 eV, 4.4 at 6.4 eV and 2.9 at 7.8 eV."]}, "run_times": {"this_property": ["HSE06 single point with band energies (16 atoms, 24 k-points, bands at 6 k-points): 40 s on 16 vCPUs (Intel Xeon).", "r²SCAN single point with independent-particle optics (16 atoms, 72 k-points, 36-point k-mesh for the optics, 120 bands, k·p interpolation between the k-points): 89 s on 4 vCPUs (Intel Xeon).", "r²SCAN single point with independent-particle optics (16 atoms, 72 k-points, 1 k-point for the optics, 26 empty bands): 45 s on 4 vCPUs (Intel Xeon).", "Together these used 20 vCPU-minutes."]}}